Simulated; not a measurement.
{"formula": "AgGaO2", "space_group": "R-3m", "property": "point defect", "of": {"defect": "interstitial Ga"}, "method": {"name": "HSE06 supercell at one k-point, with the atoms relaxed from where r²SCAN left them after a search in PBEsol, and corrected for its size, with r²SCAN's changes of energy in a larger supercell of 140 atoms", "program": "VASP 6.6.1, with our DFT code for the band gap and the permittivities, and pydefect 0.10.1 for the correction", "known_error": "This sort of defect wasn't checked systematically, but donors' levels deeper than 0.1 eV were 0.3 eV from measured ones on average, and anion vacancies' 0.5 eV; those tests had no larger supercell and no relaxation in the hybrid."}, "notes": ["Charges from +3 to +1 were calculated, in a supercell of 72 atoms whose images lie 9.7 Å apart. There, at one mean-value k-point, away from Γ, VASP relaxed nine defect structures with PBEsol, and then, with r²SCAN, the best at each charge that the defect held. A relaxation stops, often at its first step in the second functional, once it is predicted to gain under 4 meV more in the first or 8 meV in the second, and that gain is counted. One that runs out of steps may have up to 50 meV left. The size correction (after Kumagai and Oba) uses a static permittivity of 8.3 to 11.8 by axis.", "Each charge's spin was chosen at a k-point that splits degenerate levels, and in PBEsol unless another came close there, so a higher one may be the true one. Only its likeliest places were calculated, so a lower one may have been missed. Only the nearest neighbours are listed, so longer bonds may be left out.", "A shallow level's depth isn't the hybrid's own, since the model takes its mass and permittivity from the study in r²SCAN.", "The remaining notes are on the crystal's structure and ground state.", "r²SCAN puts Cu's and Ag's filled d levels too high, so such a compound's gap is typically 0.8 to 1.5 eV too narrow, and can close."], "caution": "Some of these results are doubtful; see the notes after them.", "values": {"host_band_gap_eV": 2.02, "stable_charges": [3, 2, 1, 0], "further_charges_may_be_stable": true, "transition_levels": [{"charges": "+3/+2", "above_valence_band_eV": 0.25, "below_conduction_band_eV": 1.77}, {"charges": "+2/+1", "above_valence_band_eV": 0.77, "below_conduction_band_eV": 1.25}, {"charges": "+1/0", "above_valence_band_eV": 1.98, "below_conduction_band_eV": 0.04, "kind": "shallow donor"}], "capture_of_a_carrier": {"charge_before": 2, "captures": "electron", "zero_phonon_line_eV": 1.25, "relaxation_energy_eV": 0.46, "mean_phonon_energy_meV": 56, "huang_rhys_factor": 8.2, "classical_barrier_to_nonradiative_capture_eV": 0.34, "emission_peak_if_radiative_eV": 0.79, "emission_width_at_300_K_eV": 0.42}}, "structure": {"cell": {"a": 2.984, "c": 18.626}, "sites": [["Ag", "3a", 0, 0, 0], ["Ga", "3b", 0, 0, 0.5], ["O", "6c", 0, 0, 0.1128]], "relaxed_in": "r²SCAN", "starting_structure": "a calculated one from the Open Quantum Materials Database"}, "ground_state": {"method": "r²SCAN", "program": "our DFT code", "energy_above_hull_meV_per_atom": 0, "magnetic_order": "none"}, "notes_on_the_results": {"notes": ["VASP then relaxed the perfect cell and three of the defect's structures in HSE06, on the same lattice. The perfect cell's atoms hardly moved. The valence-band top is the perfect cell's highest level, moved by r²SCAN's step from its k-point to the true top, and the gap of 2.0 eV is HSE06's by our DFT code.", "With r²SCAN, VASP also relaxed the states that are stable or nearly so in a larger supercell, of 140 atoms whose images lie 12.9 Å apart, and corrected them likewise. That changed their energies by −0.09 eV at +3, −0.12 eV at +2 and −0.17 eV at +1. HSE06 wasn't run in that cell, and its energies at those charges are given the same changes.", "As the Fermi level rises through the gap, the defect's charge goes from +3 to +2, then +1, then 0. (+3/+2) lies 0.25 eV above the valence-band top and 1.77 eV below the conduction-band bottom. (+2/+1) lies 0.77 eV above the valence-band top and 1.25 eV below the conduction-band bottom. (+1/0) is shallow: no supercell had that charge, and a hydrogen-like model with a calculated band mass of 0.36 free-electron masses binds it by roughly 0.044 eV. No negative state was found to be stable in the gap.", "Counting from the valence-band top, the study from r²SCAN's energies, in the same gap, has (+3/+2) at 0.31 eV; (+2/+1) at 0.87 eV; (+1/0) shallow, about 0.044 eV from the conduction-band bottom by a hydrogen-like model.", "At a charge of +3, it has 3 O at 1.85 Å. At a charge of +2, with one unpaired electron and 51% of the atoms' spin on one Ga and three Ag, it has 3 O at 1.90 Å. At a charge of +1, it has 3 O at 1.95 Å.", "The defect's own relaxation in HSE06 gained 0.07 eV at +3, 0.08 eV at +2 and 0.10 eV at +1.", "At a charge of +2 the defect can capture an electron from the conduction-band bottom, which frees 1.25 eV. The atoms then move, by 1.8 amu^½ Å in mass-weighted distance, and give 0.46 eV to phonons, so the emission peaks at 0.79 eV. Of that relaxation, 0.16 eV is the correction for the cell's size, mostly for the ions' polarisation beyond it. The motion and its forces are only those within the cell. By the forces that set off that motion, the phonons' mean energy is 56 meV, and so the Huang–Rhys factor is 8.2. That makes the band 0.38 eV wide at half its height in the cold, and 0.42 eV at 300 K. The two states' parabolas cross 0.34 eV up, which is the classical barrier to capture without light. Any error in HSE06's gap passes into these energies. Stiff modes rule the phonons' mean energy, so the Huang–Rhys factor is a lower bound. In our one test, HSE06 put the emission of C in GaN 0.6 eV too low.", "No run was made at a charge of 0, so a deeper state there isn't ruled out. No run was made at a negative charge, since the search stops where PBEsol shows no level of the defect's own for more electrons, so such a state isn't ruled out. That near the valence-band top, and at so high a charge, (+3/+2) may not lie in the gap at all, given the error of the correction for the cell's size. No search was made for a distortion that traps its electron on the host's atoms, and one so light is taken to stay free."]}, "run_times": {"this_property": ["Our DFT code, r²SCAN single point (4 atoms, 256 k-points): 5 s on 4 vCPUs (AMD EPYC).", "Our DFT code, HSE06 single point with band energies (4 atoms, 432 k-points, bands at 1 k-point): 19 s on 16 vCPUs (AMD EPYC).", "Our DFT code, r²SCAN single point with band energies (4 atoms, 400 k-points, bands at 4 k-points): 6 s on 4 vCPUs (AMD EPYC).", "Our DFT code, r²SCAN DFPT Γ-point phonons, permittivity and Born charges with their ground state (4 atoms, 432 k-points, further k-points of its own for the field's response): 28 s on 4 vCPUs (AMD EPYC).", "pydefect, finite-size charge corrections, 20 runs: 2 to 4 s each on 4 vCPUs, summing to 51 s.", "Its runs, timed or not, include those on the perfect crystal, and the semilocal search for the defect's structures."]}}